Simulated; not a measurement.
{"formula": "CuNi2(PO4)2", "space_group": "P-1", "property": "Bader charges", "method": {"name": "r²SCAN+U (U = 3 eV on Cu and 2.4 eV on Ni), with Bader's analysis of the density", "program": "our DFT code", "known_error": "In our tests on over 100 crystals, our DFT code's and VASP's mean charges of an element differed by 0.01 e in the median, and by about 0.3 e at most, in perchlorates, where our DFT code's match a calculation with all the electrons."}, "notes": ["A Bader charge is not an oxidation state: in a salt it's usually smaller, and in an alloy it also counts how the atoms share the space.", "Our own script averages the atoms' charges, and gives any maximum of the density on a bond between two like atoms of a non-metal or metalloid to those atoms.", "The remaining notes are on the crystal's structure and ground state.", "In our tests on ten oxides and oxychlorides of divalent Cu, the gap in r²SCAN with a U missed measured ones by 0.4 eV on average, and was from 1.0 too narrow to 0.4 too wide.", "r²SCAN+U can choose the wrong magnetic order, or give one to a crystal that really has none.", "Where Cu is beyond divalent, the gap and the moments can be false: r²SCAN with a U gave both to LaCuO₃, whose films are paramagnetic metals (Wang et al., arXiv:2504.07369, 2025)."], "caution": "The crystal's structure or ground state is in some doubt; see the notes after the results.", "values": {"mean_charges_e": {"Cu": 1.29, "Ni": 1.42, "P": 3.87, "O": -1.48}, "mean_basin_volumes_Å3": {"Cu": 11.1, "Ni": 9.8, "P": 2.7, "O": 13.3}}, "structure": {"cell": {"a": 4.765, "b": 5.3, "c": 6.377, "alpha": 72.29, "beta": 86.82, "gamma": 68.22}, "sites": [["Cu", "1a", 0, 0, 0], ["Ni", "2i", 0.2995, 0.2462, 0.302], ["P", "2i", 0.3585, 0.3583, 0.774], ["O", "2i", 0.1446, 0.6632, 0.6694], ["O", "2i", 0.2415, 0.2216, -0.0043], ["O", "2i", 0.3248, 0.6422, 0.1745], ["O", "2i", 0.3945, 0.1672, 0.6257]], "relaxed_in": "r²SCAN+U (U = 3 eV on Cu and 2.4 eV on Ni)", "starting_structure": "a calculated one from the Open Quantum Materials Database"}, "ground_state": {"method": "r²SCAN+U", "program": "our DFT code", "energy_above_hull_meV_per_atom": 14, "magnetic_order": "antiferromagnetic"}, "notes_on_the_results": {"notes": ["The remaining notes are on the crystal's structure and ground state.", "The crystal lies 14 meV per atom above another structure of this formula, one from the Materials Project in space group P2_1/c."]}, "run_times": {"this_property": ["Our DFT code, r²SCAN+U single point with Bader charges (26 atoms, 168 k-points, spin-polarised): 80 s on 16 vCPUs (AMD EPYC)."]}}